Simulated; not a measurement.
{"formula": "Ba2AuBi", "space_group": "Fm-3m", "property": "band gap under pressure", "method": {"name": "r²SCAN+rVV10, from cells of slightly less and more volume with the shape and atoms relaxed, at 0 K", "program": "our DFT code", "known_error": "In our tests of r²SCAN on nine mostly stiff crystals without moments, the gap's dE/d ln V was on average 1.0 eV from the measured one and its dE/dP 7 meV per GPa, though a soft crystal's error per GPa can be many times that."}, "notes": ["The slopes leave out spin–orbit coupling, which can change them.", "The remaining notes are on the crystal's structure and ground state.", "Without spin–orbit coupling, the gap in r²SCAN+rVV10 of a compound of Pb, Bi or Po can be far wider than the real one, as it is in PbTe and Bi₂Te₃.", "With spin–orbit coupling a gap in r²SCAN+rVV10 is usually too narrow, so it needn't be nearer the real one than the gap without."], "caution": "Some of these results are doubtful; see the notes after them.", "structure": {"cell": {"a": 8.279}, "sites": [["Ba", "8c", 0.25, 0.25, 0.25], ["Au", "4a", 0, 0, 0], ["Bi", "4b", 0.5, 0.5, 0.5]], "relaxed_in": "r²SCAN+rVV10", "starting_structure": "a calculated one from the Materials Project"}, "values": {"gap_slope_with_pressure_meV_per_GPa": -23.1, "gap_slope_with_log_volume_eV": 0.81, "least_direct_gap_slope_with_log_volume_eV": 0.67, "hydrostatic_bulk_modulus_GPa": 35.0}, "ground_state": {"method": "r²SCAN+rVV10", "program": "our DFT code", "energy_above_hull_meV_per_atom": 24, "band_gap_eV": 0.69, "band_gap_with_spin_orbit_eV": 0.51, "magnetic_order": "none"}, "repeats": [{"of": "a calculation under pressure", "report": ["This is VASP's calculation of the response to pressure, in r²SCAN+rVV10, after the crystal was relaxed again.", "Under pressure: with 2% less and more volume (steps of 0.02 in ln V), and the shape and atoms relaxed, the pressure changes by +0.73 and −0.67 GPa, which is a bulk modulus of 34.8 GPa.", "The r²SCAN+rVV10 gap changes by −16 meV when squeezed and by +16 meV when stretched, so dE/d ln V is 0.79 eV and dE/dP is −22.6 meV per GPa.", "The least direct gap changes by −13 meV when squeezed and by +13 meV when stretched, so its dE/d ln V is 0.65 eV and its dE/dP is −18.7 meV per GPa.", "To allow for noise, this repeat takes a kink 1.5 times as large as a first run would. It may leave a strained cell's shape less fully relaxed, and doesn't refine its search for the band edges."], "run_times": {"this_calculation": ["The learned potential PET-OMat, finite-difference Hessian to precondition DFT's relaxation, 4 runs (4 atoms): 1 to 10 s each on 4 vCPUs (AMD EPYC), summing to 13 s."]}}], "notes_on_the_results": {"notes": ["With 2% less and more volume (steps of 0.02 in ln V), and the shape and atoms relaxed, the pressure changes by +0.73 and −0.67 GPa, which is a bulk modulus of 35.0 GPa.", "The r²SCAN+rVV10 gap changes by −17 meV when squeezed and by +16 meV when stretched, so dE/d ln V is 0.81 eV and dE/dP is −23.1 meV per GPa.", "The least direct gap changes by −14 meV when squeezed and by +13 meV when stretched, so its dE/d ln V is 0.67 eV and its dE/dP is −19.1 meV per GPa.", "A slope of under 1 eV in the volume is within the method's error, so even its sign is unsure."]}, "run_times": {"this_property": ["Our DFT code, r²SCAN+rVV10 relaxation in a fixed cell, 3 runs (4 atoms, 7×7×7 k-mesh, 1 step): 5 to 8 s each on 4 vCPUs (AMD EPYC), summing to 20 s.", "Our DFT code, r²SCAN+rVV10 single point with band energies, 3 runs (4 atoms, 6×6×6 k-mesh, bands at 25 k-points): 5 to 6 s each on 4 vCPUs (AMD EPYC), summing to 16 s.", "Together these used 2.4 vCPU-minutes."]}}